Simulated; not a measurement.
{"formula": "TlHCO2", "space_group": "Pnna", "property": "electric field gradients and quadrupole couplings", "method": {"name": "r²SCAN", "program": "dft", "known_error": "In our tests on 74 crystals, 83 quadrupole couplings of various elements lay typically 10% from the measured ones, and within 25% four times in five, though small ones can be far off."}, "notes": ["The gradients are for atoms at rest. Vzz is the tensor's principal value of largest size. A coupling is the size of eQVzz/h, for the isotope's tabulated quadrupole moment Q (Stone, IAEA, INDC(NDS)-0833, 2021).", "Spin–orbit coupling is left out, which can move the gradients at and beside Tl. In our tests it moved some heavy elements' by next to nothing, and Bi's in Bi₂Se₃ by over half.", "We haven't compared a gradient at Tl with measurement, so the known error doesn't cover it.", "Our tests had no ²H. Where water or a CH₃, NH₃ or NH₄ group turns, a measured coupling is an average, and can be far smaller.", "The remaining notes are on the crystal's structure and ground state.", "The gap in r²SCAN is typically 20 to 30% too narrow, by our tests.", "With spin–orbit coupling a gap in r²SCAN is usually too narrow, so it needn't be nearer the real one than the gap without."], "structure": {"cell": {"a": 6.759, "b": 7.926, "c": 5.814}, "sites": [["Tl", "4c", 0.25, 0, 0.2364], ["H", "4d", 0.6659, 0.25, 0.25], ["C", "4d", 0.8296, 0.25, 0.25], ["O", "8e", 0.0842, 0.6702, 0.592]], "relaxed_in": "r²SCAN", "starting_structure": "a calculated one from the Materials Project"}, "values": {"sites": {"Tl": {"Vzz_1e21_V_per_m2": -11.1, "asymmetry": 0.43}, "H": {"Vzz_1e21_V_per_m2": 2.49, "asymmetry": 0.03, "isotope": "2H", "quadrupole_coupling_size_MHz": 0.172, "highest_NQR_line_MHz": 0.13}, "C": {"Vzz_1e21_V_per_m2": 4.14, "asymmetry": 0.42}, "O": {"Vzz_1e21_V_per_m2": -11.8, "asymmetry": 0.5, "Vzz_axis": "at 88° to its shortest bond (to C)", "isotope": "17O", "quadrupole_coupling_size_MHz": 7.28, "highest_NQR_line_MHz": 2.09}}}, "ground_state": {"method": "r²SCAN", "program": "dft", "energy_above_hull_meV_per_atom": 106, "magnetic_order": "none"}, "notes_on_the_results": {"notes": ["By Löwdin's projections, O's p orbital along the axis of Vzz holds 1.78 electrons, and the two across it 1.50 each on average. These counts move charge from anions to cations, so they compare only between sites with like neighbours, and to about 0.03 electron. In our tests such counts followed large changes of a gradient, but not always those of about 10%.", "The remaining notes are on the crystal's structure and ground state.", "The crystal's relaxation began in space group Pna2_1 with 20 atoms in the primitive cell, and ended within 0.03 Å of the higher symmetry of space group Pnna."]}, "run_times": {"this_property": ["r²SCAN single point with electric field gradients (20 atoms, 120 k-points): 21 s on 4 vCPUs (AMD EPYC).", "r²SCAN single point (20 atoms, 120 k-points): 26 s on 4 vCPUs (AMD EPYC).", "Together these used 3.1 vCPU-minutes."]}}